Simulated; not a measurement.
{"formula": "RbCdP", "space_group": "P6_3/mmc", "property": "effective masses", "method": {"name": "r²SCAN+rVV10 without spin–orbit coupling or phonons, as the bare bands' conductivity masses, averaged over each edge's carriers at 300 K", "program": "The DFT code and BoltzTraP2 26.3.1", "known_error": "In our tests against HSE06 with spin–orbit coupling, r²SCAN's mean masses were 8% off for the electrons of 12 semiconductors and 13% off for the holes of nine, which were mostly too light."}, "notes": ["A carrier's mass is the harmonic mean over directions.", "The distance to the next band is the least at one k-point, among the states within 0.1 eV of the edge.", "Spin–orbit coupling splits a degenerate valence top, and can make the holes' density-of-states mass lighter."], "caution": "The crystal's structure or ground state is in some doubt; see the notes after the results.", "structure": {"cell": {"a": 4.4, "c": 10.516}, "sites": [["Rb", "2a", 0, 0, 0], ["Cd", "2c", "1/3", "2/3", 0.25], ["P", "2d", "1/3", "2/3", 0.75]], "relaxed_in": "r²SCAN+rVV10", "starting_structure": "a calculated one, made by putting other elements into a structure from the Materials Project or the Crystallography Open Database and relaxing it with the learned potential PET-OMat"}, "values": {"electron_mass_mₑ": 0.093, "electron_masses_by_direction_mₑ": {"in the ab plane": 0.068, "along c": 0.33}, "electron_density_of_states_mass_mₑ": 0.11, "effective_density_of_conduction_states_at_300_K_per_cm3": 8.9e+17, "conduction_bottom_at": "Γ", "distance_to_the_next_conduction_band_eV": 0.59, "hole_mass_mₑ": 0.41, "hole_masses_by_direction_mₑ": {"in the ab plane": 0.28, "along c": 5.7}, "hole_density_of_states_mass_mₑ": 1.1, "effective_density_of_valence_states_at_300_K_per_cm3": 2.9e+19, "valence_top_at": "Γ", "distance_to_the_next_valence_band_eV": 0.0}, "ground_state": {"method": "r²SCAN+rVV10", "program": "dft", "energy_above_hull_meV_per_atom": 13, "magnetic_order": "none"}, "notes_on_the_results": {"notes": ["Two bands meet at the valence top, to within 5 meV.", "The remaining notes are on the crystal's structure and ground state.", "The crystal lies 13 meV per atom above another structure of this formula, one from Alexandria in space group P4/nmm.", "At its size, the gap in r²SCAN+rVV10 is typically 20 to 40% too narrow, by our tests, and can be under half the real one."]}, "run_times": {"this_property": ["r²SCAN+rVV10 single point with band energies, 4 runs (6 atoms, 147 k-points): from 7 s (bands at 42 k-points) to 8 s (bands at 48 k-points) on 4 vCPUs (AMD EPYC), summing to 29 s.", "r²SCAN+rVV10 single point with band energies, 2 runs (6 atoms, 147 k-points, bands at 320 k-points): 6 to 7 s each on 16 vCPUs (AMD EPYC).", "BoltzTraP2, band interpolation and Boltzmann transport (6 atoms, 5 bands, 208 irreducible k-points): 15 s on 4 vCPUs (AMD EPYC).", "Together these used 6.4 vCPU-minutes."]}}